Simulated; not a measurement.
{"step": "CH4* → CH3* + H*", "covered_by": "CH3*, 12 in the cell, or 8.2 a nm²", "face": "θ-CuAl₂(001)", "about": "Part of a network of reactions for the thermal atomic layer deposition of CuAl2 on itself. The slab was cut from the crystal at rev-vdW-DF2's lattice (a = 6.044, c = 4.870 Å), and is 7.1 Å thick, with its lowest 55% of atoms held and Al outermost. In rev-vdW-DF2 it had the lowest surface energy of 29 endings of 9 low-index faces that aren't polar, each in its smallest cell, at chemical potentials midway between those of the film's equilibria with its two neighbouring solids. In rev-vdW-DF2's tests of this slab with Cl, CO and an adatom, a finer k-mesh than the energies' moved an energy of adsorption by up to 0.07 eV (5.8%), a wider cell (where the site was the same) by 0.02 eV (1.8%), and more held layers by 0.10 eV (8.0%), where the percentages are of those energies' mean size. The film is taken to be this form of the crystal, though it may grow in another, or be amorphous.", "method": "Plane-wave PAW DFT in our DFT code. rev-vdW-DF2 made the structures and vibrations, from starts that learned potentials proposed, and r²SCAN+rVV10, optB88-vdW and RPBE are single points on those structures. optB88-vdW is close kin to rev-vdW-DF2, so their agreement shows little. RPBE has no dispersion, so it binds large fragments too weakly, to the slab and to each other. A star marks what is adsorbed. Energies are electronic, with no zero-point energy unless they say so. PET-MAD ran with D3 dispersion. The slab is Al64Cu24, with its lowest 48 atoms held, in a cell of 1.46 nm² by 25 Å, with a dipole correction. Its k-mesh is 3×3 for structures and 3×3 for energies, which are extrapolated from a Gaussian smearing of 0.2 eV. Each energy had a search for lower electronic states. rev-vdW-DF2's also tested for a magnet, and the other methods have spin only where it found one. In a bond or a structure the slab's atoms are marked (s) and the layer's (l), and z is from the slab's highest atom under the layer alone. Atoms count as bonded within 1.22 times the sum of their covalent radii plus 0.1 Å, and hollows of different stacking aren't told apart. Wavenumbers are with the slab held still, so by the reduced mass the stretch of a bond to one of its atoms is too low, by up to about half where that atom is much the lighter. The layer is held still too, so the stretch of a heavy atom's bond to one of its light atoms can be several times too low. The layer's copies are spectators, and whatever the equation names is added to them. Every structure has that same count, which stay whole on the slab but are arranged anew, and its energy is taken against the layer alone, as its own search arranged it, which needn't be the lowest way. What is added can squeeze the spectators into the rest of a small cell, which can cost more than on a wide face at this coverage. Only a metal atom that is added, bare or in a complex, may bond to spectators, and not if one of its ligands is their like. Any other bond to one counts as another species, and so as another step. Whether such a layer would form, or last at a process's temperature, isn't tested here. Each reactant and product is at its lowest found, in a cell of its own with the whole layer.", "the_layer_alone_in_rev-vdW-DF2": {"copies_by_their_bonds": {"C to 1 Al": 12}}, "search": "The learned potential PET-MAD began 18 scans and 40 guesses with the bonds half made, tried tops in 112 further arrangements of the spectators, and refined the lowest. DFT tried 3 of its lowest paths, and a lower one may exist. Moves between sites, of the spectators too, are taken to be faster than the step.", "known_errors": ["Against 15 barriers of small molecules on Ru, Rh, Ir and NiAl, derived from measurements (three are those of functionals that match molecular beams, one of them RPBE), the mean absolute error was 0.41 eV (46% of the mean size) in rev-vdW-DF2, 0.50 (55%) in r²SCAN+rVV10, 0.35 (39%) in optB88-vdW and 0.16 (18%) in RPBE. On average rev-vdW-DF2 put the 7 from the gas 0.56 eV (77%) too low, the 5 splittings on the surface 0.29 eV (31%) too low and the 3 recombinations 0.28 eV (22%) too high. In rev-vdW-DF2, 29 differences between them of over 0.2 eV (0.87 on average) were 58% off, and 86% had the right sign. So rev-vdW-DF2 missed our pass mark (0.2 eV and 25%, with differences under 50% off and 85% right in sign). RPBE met it. Trends between faces are barely tested. No measured case had a halogen, a precursor or a large ligand, or was on Mo or a silicide.", "That check is of clean faces. Among spectators only two values were checked, water's binding among O on Ru and CO's barrier to burning among O on Rh (with 0.44 of a layer, against the measured 0.5), and the mean absolute error was 0.18 eV (20% of the mean size) in rev-vdW-DF2, 0.33 (37%) in r²SCAN+rVV10, 0.18 (21%) in optB88-vdW and 0.27 (30%) in RPBE. These are too few for a pass.", "A lower arrangement may exist. A fragment that is no step's reactant has seldom had such a start.", "Of 161 random states and tops on covered faces, a search twice as long from another seed found one lower by over 0.1 eV for 29 (18%), by 1.12 eV at most, and only a higher one for 25. It found one for 1 of the 2 that had none.", "In 14 random cases with no spin in the narrower cells, VASP's r²SCAN+rVV10 gave the saddles' heights over their two ends within 0.008 eV of this program's on average (1.0% of their mean size), and 0.04 eV at worst."], "outcome": "The top is a saddle that was converged on DFT's forces, with a negative curvature along its mode. DFT relaxations from its two sides gave the structures before and after it. Those could stop at 0.05 eV/Å, so either may be a shelf and no true minimum.", "top_above_the_reactants_eV": {"covered": {"rev-vdW-DF2": 2.51, "r²SCAN+rVV10": 2.37, "optB88-vdW": 2.64, "RPBE": 3.29, "range": "0.92 eV, 34% of their mean size (0.27 eV without RPBE)"}, "clean": {"rev-vdW-DF2": 1.43, "r²SCAN+rVV10": 1.39, "optB88-vdW": 1.49, "RPBE": 1.61}}, "top_above_the_free_molecule_eV": {"covered": {"rev-vdW-DF2": 2.38, "r²SCAN+rVV10": 2.23, "optB88-vdW": 2.46, "RPBE": 3.34, "range": "1.11 eV, 43% of their mean size (0.23 eV without RPBE)", "signs": "agree"}, "clean": {"rev-vdW-DF2": 1.31, "r²SCAN+rVV10": 1.27, "optB88-vdW": 1.33, "RPBE": 1.65}}, "top_above_the_products_eV": {"covered": {"rev-vdW-DF2": 1.38, "r²SCAN+rVV10": 1.21, "optB88-vdW": 1.57, "RPBE": 1.37, "range": "0.36 eV, 26% of their mean size (0.36 eV without RPBE)"}, "clean": {"rev-vdW-DF2": 1.21, "r²SCAN+rVV10": 1.1, "optB88-vdW": 1.36, "RPBE": 1.26}}, "reaction_energy_eV": {"covered": {"rev-vdW-DF2": 1.13, "r²SCAN+rVV10": 1.16, "optB88-vdW": 1.07, "RPBE": 1.92, "range": "0.85 eV, 64% of their mean size (0.09 eV without RPBE)", "signs": "agree"}, "clean": {"rev-vdW-DF2": 0.22, "r²SCAN+rVV10": 0.29, "optB88-vdW": 0.13, "RPBE": 0.35}}, "rise_of_the_top_from_the_clean_face_eV": {"rev-vdW-DF2": 1.07, "r²SCAN+rVV10": 0.96, "optB88-vdW": 1.13, "RPBE": 1.69, "range": "0.73 eV, 60% of their mean size (0.17 eV without RPBE)", "signs": "agree"}, "rates": {"about": "By transition-state theory, at kT/h over the highest in free energy of the top and the two sides, with no tunnelling, diffusion or count of equivalent paths. Where two fragments meet, a constant is per site, and is to be multiplied by both coverages. The adsorbate's atoms vibrate harmonically on a rigid slab, with imaginary modes and those under 50 cm⁻¹ raised to that, which understates the entropy of what is loosely bound. They leave out the layer's own vibrations and the entropy of its arrangements.", "°C": [200, 300, 400], "forward": {"rev-vdW-DF2_zero_point_change_to_the_top_eV": -0.11, "rev-vdW-DF2_prefactor_over_the_top_at_300_°C_per_s": "3.7e+09", "log10_rate_constant_per_s": {"rev-vdW-DF2": [-16.0, -11.6, -8.5], "r²SCAN+rVV10": [-14.4, -10.3, -7.4], "optB88-vdW": [-17.3, -12.7, -9.4], "RPBE": [-24.3, -18.4, -14.3], "range": [9.9, 8.1, 6.9], "range_without_RPBE": [2.9, 2.4, 2.0]}}, "backward": {"rev-vdW-DF2_zero_point_change_to_the_top_eV": -0.04, "rev-vdW-DF2_prefactor_over_the_top_at_300_°C_per_s": "8.2e+12", "log10_rate_constant_per_s": {"rev-vdW-DF2": [-1.4, 1.1, 2.9], "r²SCAN+rVV10": [0.4, 2.7, 4.2], "optB88-vdW": [-3.4, -0.5, 1.5], "RPBE": [-1.3, 1.2, 3.0], "range": [3.8, 3.2, 2.7], "range_without_RPBE": [3.8, 3.2, 2.7]}}, "from_the_gas": {"about": "Of an ideal gas that is trapped at every collision, and then either leaves or takes this step, on 15 sites a nm². It assumes a free way to where the path begins, which may be a ready hole in the layer, so the real chance may be orders of magnitude lower.", "collisions_per_site_and_s_at_10_Pa": [20000.0, 18000.0, 17000.0], "log10_chance_per_collision_if_the_way_in_is_free": {"rev-vdW-DF2": [-27.5, -23.1, -20.0], "r²SCAN+rVV10": [-25.9, -21.8, -18.9], "optB88-vdW": [-28.3, -23.8, -20.6], "RPBE": [-37.6, -31.5, -27.1], "range": [11.7, 9.7, 8.2], "range_without_RPBE": [2.4, 2.0, 1.7]}}}, "in_rev-vdW-DF2": {"apart": {"CH4*": "it lies clear of the slab", "CH3*": "C to 1 Al", "H*": "H to 2 Al"}, "along_the_path": {"before": {"eV_against_the_top_on_the_structures_mesh": -2.52, "parting_C1–H2_Å": 1.1, "bonded": "it lies clear of the slab"}, "top": {"eV_against_the_top_on_the_structures_mesh": 0.0, "parting_C1–H2_Å": 1.61, "bonded": "C to 1 Al; H to 1 Al"}, "after": {"eV_against_the_top_on_the_structures_mesh": -0.95, "parting_C1–H2_Å": 2.81, "bonded": "C to 1 Al; H to 1 Al and 1 Cu"}}, "at_the_top": {"bonds_to_the_slab_Å": {"C1–Al(s)": [2.13], "H2–Al(s)": [1.78]}, "own_bonds_Å": {"C1–H3": 1.09, "C1–H4": 1.09, "C1–H5": 1.09}, "bader_charge_e": -0.59, "bader_charges_e": {"C1": -0.53, "H2": -0.19, "H3": 0.04, "H4": 0.05, "H5": 0.04}, "work_function_eV": {"the_layer_alone": 4.59, "with_it": 4.52}, "wavenumbers_cm-1": "1247i 246 274 314 373 462 730 779 1103 1328 1408 1456 3005 3098 3133", "to_the_nearest_spectators_Å": ["H3–H(l) 2.12", "H5–C(l) 2.27", "H3–C(l) 2.34"], "structure_Å": "C1 0.00 0.00 1.53; H2 0.96 -0.28 0.26; H3 -0.84 -0.60 1.89; H4 0.89 -0.34 2.06; H5 -0.15 1.06 1.75; Al(s) -0.61 0.02 -0.52; H(l) -2.34 0.88 2.10; C(l) 0.27 3.28 1.87; C(l) -2.59 -2.16 1.84"}}, "notes_on_the_results": {"doubts": ["CH3*, with the layer, moves an atom of the slab by about 0.97 Å, so it doesn't simply lie on the face as that was cut.", "The top, with the layer, moves an atom of the slab by about 0.95 Å, so it doesn't simply lie on the face as that was cut."]}, "run_times": ["a search for a fragment's layers with the learned potential PET-MAD (168 atoms): 4,429 s on 16 vCPUs (AMD EPYC).", "anneals by molecular dynamics, and relaxations with a learned potential, and not DFT (136 atoms): 114 s on one shared H100.", "relaxations with a learned potential, and not DFT (136 atoms): 2 s on one shared H100.", "rev-vdW-DF2 relaxation of a slab in our DFT code, 5 runs (136 atoms): 111 to 1,164 s each on 16 vCPUs (AMD EPYC, Intel Xeon).", "rev-vdW-DF2 single point on a slab in our DFT code, with a search for lower electronic states, 4 runs (136 to 141 atoms): 80 to 678 s each on 16 vCPUs (AMD EPYC, Intel Xeon).", "a search for a fragment's poses with the learned potential PET-MAD (93 atoms): 103 s on 16 vCPUs (AMD EPYC).", "a search for a step's saddles with the learned potential PET-MAD, 2 runs (93 to 141 atoms): 646 to 2,761 s each on 16 vCPUs (AMD EPYC).", "a search for a fragment's poses among spectators with the learned potential PET-MAD (141 atoms): 492 s on 16 vCPUs (AMD EPYC).", "rev-vdW-DF2 search for a saddle and its ends in our DFT code, with the learned potential PET-MAD choosing the steps (141 atoms): 3,017 s on 16 vCPUs (AMD EPYC).", "r²SCAN+rVV10 single point on a slab in our DFT code, with a search for lower electronic states, 2 runs (136 to 141 atoms): 161 to 230 s each on 16 vCPUs (AMD EPYC).", "optB88-vdW single point on a slab in our DFT code, with a search for lower electronic states, 2 runs (136 to 141 atoms): 59 to 111 s each on 16 vCPUs (AMD EPYC, Intel Xeon).", "RPBE single point on a slab in our DFT code, with a search for lower electronic states, 2 runs (136 to 141 atoms): 38 to 56 s each on 16 vCPUs (AMD EPYC).", "rev-vdW-DF2 force constants of an adsorbate by finite differences in our DFT code (141 atoms): 907 s on 16 vCPUs (AMD EPYC)."]}